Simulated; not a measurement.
{"formula": "C10H20N2O2", "space_group": "P-1", "property": "electric field gradients and quadrupole couplings", "method": {"name": "r²SCAN+rVV10", "program": "dft", "known_error": "In our tests on 74 crystals, 83 quadrupole couplings of various elements lay typically 10% from the measured ones, and within 25% four times in five, though small ones can be far off."}, "notes": ["The gradients are for atoms at rest. Vzz is the tensor's principal value of largest size. A coupling is the size of eQVzz/h, for the isotope's tabulated quadrupole moment Q (Stone, IAEA, INDC(NDS)-0833, 2021). A site's number counts its element's sites in the structure's order.", "Our tests had no ²H, and no ¹⁴N in a molecule. Where water or a CH₃, NH₃ or NH₄ group turns, a measured coupling is an average, and can be far smaller.", "The remaining notes are on the crystal's structure and ground state.", "In a crystal of molecules, the gap in r²SCAN+rVV10 was typically 35 to 45% narrower than by G₀W₀ in our tests."], "caution": "Some of these results are doubtful; see the notes after them.", "values": {"sites": {"C1": {"Vzz_1e21_V_per_m2": 3.89, "asymmetry": 0.63}, "C2": {"Vzz_1e21_V_per_m2": 0.83, "asymmetry": 0.56}, "C3": {"Vzz_1e21_V_per_m2": 0.3, "asymmetry": 0.27}, "C4": {"Vzz_1e21_V_per_m2": -0.41, "asymmetry": 0.3}, "C5": {"Vzz_1e21_V_per_m2": -0.83, "asymmetry": 0.81}, "C6": {"Vzz_1e21_V_per_m2": 0.43, "asymmetry": 0.79}, "C7": {"Vzz_1e21_V_per_m2": -0.62, "asymmetry": 0.6}, "C8": {"Vzz_1e21_V_per_m2": 2.3, "asymmetry": 0.72}, "C9": {"Vzz_1e21_V_per_m2": 0.37, "asymmetry": 0.33}, "C10": {"Vzz_1e21_V_per_m2": 3.12, "asymmetry": 0.32}, "H1": {"Vzz_1e21_V_per_m2": 2.81, "asymmetry": 0.02, "isotope": "2H", "quadrupole_coupling_size_MHz": 0.194, "highest_NQR_line_MHz": 0.147}, "H2": {"Vzz_1e21_V_per_m2": 2.76, "asymmetry": 0.03, "isotope": "2H", "quadrupole_coupling_size_MHz": 0.191, "highest_NQR_line_MHz": 0.144}, "H3": {"Vzz_1e21_V_per_m2": 2.72, "asymmetry": 0.03, "isotope": "2H", "quadrupole_coupling_size_MHz": 0.188, "highest_NQR_line_MHz": 0.142}, "H4": {"Vzz_1e21_V_per_m2": 2.8, "asymmetry": 0.02, "isotope": "2H", "quadrupole_coupling_size_MHz": 0.194, "highest_NQR_line_MHz": 0.146}, "H5": {"Vzz_1e21_V_per_m2": 2.73, "asymmetry": 0.03, "isotope": "2H", "quadrupole_coupling_size_MHz": 0.189, "highest_NQR_line_MHz": 0.143}, "H6": {"Vzz_1e21_V_per_m2": 2.81, "asymmetry": 0.03, "isotope": "2H", "quadrupole_coupling_size_MHz": 0.194, "highest_NQR_line_MHz": 0.147}, "H7": {"Vzz_1e21_V_per_m2": 2.73, "asymmetry": 0.03, "isotope": "2H", "quadrupole_coupling_size_MHz": 0.189, "highest_NQR_line_MHz": 0.143}, "H8": {"Vzz_1e21_V_per_m2": 3.2, "asymmetry": 0.17, "isotope": "2H", "quadrupole_coupling_size_MHz": 0.221, "highest_NQR_line_MHz": 0.175}, "H9": {"Vzz_1e21_V_per_m2": 2.75, "asymmetry": 0.02, "isotope": "2H", "quadrupole_coupling_size_MHz": 0.19, "highest_NQR_line_MHz": 0.144}, "H10": {"Vzz_1e21_V_per_m2": 2.69, "asymmetry": 0.04, "isotope": "2H", "quadrupole_coupling_size_MHz": 0.186, "highest_NQR_line_MHz": 0.141}, "H11": {"Vzz_1e21_V_per_m2": 2.67, "asymmetry": 0.01, "isotope": "2H", "quadrupole_coupling_size_MHz": 0.185, "highest_NQR_line_MHz": 0.139}, "H12": {"Vzz_1e21_V_per_m2": 2.8, "asymmetry": 0.02, "isotope": "2H", "quadrupole_coupling_size_MHz": 0.194, "highest_NQR_line_MHz": 0.146}, "H13": {"Vzz_1e21_V_per_m2": 2.78, "asymmetry": 0.02, "isotope": "2H", "quadrupole_coupling_size_MHz": 0.192, "highest_NQR_line_MHz": 0.145}, "H14": {"Vzz_1e21_V_per_m2": 2.62, "asymmetry": 0.24, "isotope": "2H", "quadrupole_coupling_size_MHz": 0.181, "highest_NQR_line_MHz": 0.147}, "H15": {"Vzz_1e21_V_per_m2": 2.71, "asymmetry": 0.05, "isotope": "2H", "quadrupole_coupling_size_MHz": 0.188, "highest_NQR_line_MHz": 0.143}, "H16": {"Vzz_1e21_V_per_m2": 2.77, "asymmetry": 0.02, "isotope": "2H", "quadrupole_coupling_size_MHz": 0.192, "highest_NQR_line_MHz": 0.145}, "H17": {"Vzz_1e21_V_per_m2": 2.75, "asymmetry": 0.02, "isotope": "2H", "quadrupole_coupling_size_MHz": 0.19, "highest_NQR_line_MHz": 0.144}, "H18": {"Vzz_1e21_V_per_m2": 2.68, "asymmetry": 0.07, "isotope": "2H", "quadrupole_coupling_size_MHz": 0.185, "highest_NQR_line_MHz": 0.142}, "H19": {"Vzz_1e21_V_per_m2": 2.82, "asymmetry": 0.02, "isotope": "2H", "quadrupole_coupling_size_MHz": 0.195, "highest_NQR_line_MHz": 0.147}, "H20": {"Vzz_1e21_V_per_m2": 2.82, "asymmetry": 0.02, "isotope": "2H", "quadrupole_coupling_size_MHz": 0.195, "highest_NQR_line_MHz": 0.147}, "O1": {"Vzz_1e21_V_per_m2": -15.5, "asymmetry": 0.13, "isotope": "17O", "quadrupole_coupling_size_MHz": 9.57, "highest_NQR_line_MHz": 2.86}, "O2": {"Vzz_1e21_V_per_m2": -12.4, "asymmetry": 0.79, "isotope": "17O", "quadrupole_coupling_size_MHz": 7.67, "highest_NQR_line_MHz": 2.1}, "N1": {"Vzz_1e21_V_per_m2": -6.48, "asymmetry": 0.52, "Vzz_axis": "at 90° to the line to its nearest atom, an H", "isotope": "14N", "quadrupole_coupling_size_MHz": 3.2, "highest_NQR_line_MHz": 2.81}, "N2": {"Vzz_1e21_V_per_m2": -7.33, "asymmetry": 0.43, "Vzz_axis": "at 88° to the line to its nearest atom, an H", "isotope": "14N", "quadrupole_coupling_size_MHz": 3.62, "highest_NQR_line_MHz": 3.11}}}, "structure": {"cell": {"a": 4.637, "b": 9.429, "c": 12.887, "alpha": 79.2, "beta": 90.68, "gamma": 82.85}, "sites": [["C", "2i", 0.001, 0.2536, 0.4275], ["C", "2i", 0.0153, 0.2119, 0.2414], ["C", "2i", 0.0284, 0.1951, 0.0504], ["C", "2i", 0.1418, 0.835, 0.849], ["C", "2i", 0.1448, 0.8102, 0.6547], ["C", "2i", 0.1885, 0.9948, 0.8226], ["C", "2i", 0.3693, 0.3784, 0.7661], ["C", "2i", 0.4225, 0.1933, 0.5569], ["C", "2i", 0.469, 0.5509, 0.158], ["C", "2i", 0.4612, 0.6343, 0.3332], ["H", "2i", 0.086, 0.8316, 0.0166], ["H", "2i", 0.0196, 0.936, 0.1986], ["H", "2i", 0.0423, 0.3271, 0.218], ["H", "2i", 0.0634, 0.3095, 0.0303], ["H", "2i", 0.1524, 0.9262, 0.6259], ["H", "2i", 0.2852, 0.0275, 0.8908], ["H", "2i", 0.1589, 0.4433, 0.7418], ["H", "2i", 0.1934, 0.3906, 0.5511], ["H", "2i", 0.3322, 0.0175, 0.7567], ["H", "2i", 0.2331, 0.1499, 0.254], ["H", "2i", 0.3555, 0.7685, 0.863], ["H", "2i", 0.2535, 0.6108, 0.1354], ["H", "2i", 0.2418, 0.1289, 0.0605], ["H", "2i", 0.2915, 0.0664, 0.4567], ["H", "2i", 0.2652, 0.7128, 0.3154], ["H", "2i", 0.3669, 0.7547, 0.6671], ["H", "2i", 0.3247, 0.2703, 0.8048], ["H", "2i", 0.3953, 0.5287, 0.3681], ["H", "2i", 0.4394, 0.4397, 0.1947], ["H", "2i", 0.4125, 0.4541, 0.9143], ["O", "2i", 0.0805, 0.6236, 0.5564], ["O", "2i", 0.3719, 0.9018, 0.4078], ["N", "2i", 0.2371, 0.1658, 0.4785], ["N", "2i", 0.3636, 0.3202, 0.5882]], "relaxed_in": "r²SCAN+rVV10", "starting_structure": "a measured one from the Crystallography Open Database"}, "ground_state": {"method": "r²SCAN+rVV10", "program": "dft", "energy_above_hull_meV_per_atom": 69, "magnetic_order": "none"}, "notes_on_the_results": {"notes": ["By Löwdin's projections, N1's p orbital along the axis of Vzz holds 1.58 electrons, and the two across it 1.25 each on average; N2's p orbital along the axis of Vzz holds 1.60 electrons, and the two across it 1.24 each on average. These counts move charge from anions to cations, so they compare only between sites with like neighbours, and to about 0.03 electron. In our tests such counts followed large changes of a gradient, but not always those of about 10%.", "Where the asymmetry is near 1, Vzz's sign and axis say little.", "The remaining notes are on the crystal's structure and ground state.", "Its volume ends 7% smaller than in the measured structure from which it began. The calculation leaves out thermal and zero-point expansion."]}, "run_times": {"this_property": ["r²SCAN+rVV10 single point with electric field gradients (68 atoms, 96 k-points): 19 s on 16 vCPUs (AMD EPYC).", "r²SCAN+rVV10 single point (68 atoms, 96 k-points): 43 s on 16 vCPUs (AMD EPYC).", "Together these used 17 vCPU-minutes."]}}